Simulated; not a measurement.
{"formula": "Ca2MgAs2", "space_group": "Cmc2_1", "property": "point defect", "of": {"defect": "interstitial Mg"}, "method": {"name": "HSE06 supercell at one k-point, with the atoms held where r²SCAN+rVV10 left them after a search in PBEsol, and corrected for its size", "program": "VASP 6.6.1, with our DFT code for the band gap and the permittivities, and pydefect 0.10.1 for the correction"}, "notes": ["Charges from +2 to 0 were calculated, in a supercell of 50 atoms whose images lie 11.0 Å apart. There, at one mean-value k-point, away from Γ, VASP relaxed six defect structures with PBEsol, and then, with r²SCAN+rVV10, the best at each charge that the defect held. A relaxation stops, often at its first step in the second functional, once it is predicted to gain under 4 meV more in the first or 8 meV in the second, and that gain is counted. One that runs out of steps may have up to 50 meV left. The size correction (after Kumagai and Oba) uses a static permittivity of 14.3 to 15.1 by axis.", "Only its likeliest places were calculated, so a lower one may have been missed. Only the nearest neighbours are listed, so longer bonds may be left out.", "A shallow level's depth isn't the hybrid's own, since the model takes its mass and permittivity from the study in r²SCAN.", "The remaining notes are on the crystal's structure and ground state.", "The gap in r²SCAN+rVV10 is typically 20 to 30% too narrow, by our tests."], "caution": "Some of these results are doubtful; see the notes after them.", "values": {"host_band_gap_eV": 1.9, "stable_charges": [2, 1, 0], "further_charges_may_be_stable": true, "transition_levels": [{"charges": "+2/+1", "above_valence_band_eV": 1.81, "below_conduction_band_eV": 0.09, "kind": "shallow donor"}, {"charges": "+1/0", "above_valence_band_eV": 1.87, "below_conduction_band_eV": 0.02, "kind": "shallow donor"}]}, "structure": {"cell": {"a": 4.284, "b": 16.198, "c": 7.205}, "sites": [["Ca", "4a", 0, 0.0345, 0], ["Ca", "4a", 0, 0.2013, 0.3364], ["Mg", "4a", 0, 0.4022, 0.157], ["As", "4a", 0, 0.1767, 0.7513], ["As", "4a", 0, 0.4383, 0.7918]], "relaxed_in": "r²SCAN+rVV10", "starting_structure": "a calculated one, made by putting other elements into a structure from the Materials Project or the Crystallography Open Database and relaxing it with the learned potential PET-OMat"}, "ground_state": {"method": "r²SCAN+rVV10", "program": "our DFT code", "energy_above_hull_meV_per_atom": 0, "magnetic_order": "none"}, "notes_on_the_results": {"notes": ["VASP then ran HSE06 on three of the defect's structures and on the perfect cell, with the atoms held. Those are the states that were stable in r²SCAN or might become so, and the hybrid hasn't tested any other charge. The valence-band top is the perfect cell's highest level, moved by r²SCAN's step from its k-point to the true top, and the gap of 1.9 eV is HSE06's by our DFT code.", "As the Fermi level rises through the gap, the defect's charge goes from +2 to +1, then 0. (+2/+1) is shallow: no deeper state of its electron was found, and a hydrogen-like model with a calculated band mass of 0.37 free-electron masses binds it by roughly 0.091 eV. (+1/0) is shallow: no deeper state of its electron was found, and a hydrogen-like model with a calculated band mass of 0.37 free-electron masses binds it by roughly 0.023 eV. No negative state was found to be stable in the gap.", "Counting from the valence-band top, the study from r²SCAN+rVV10's energies, in the same gap, has (+2/+1) shallow, about 0.091 eV from the conduction-band bottom by a hydrogen-like model; (+1/0) shallow, about 0.023 eV from the conduction-band bottom by a hydrogen-like model.", "At a charge of +2, it has 4 As at 2.63 to 2.76 Å, 1 Ca at 3.07 Å and 1 Mg at 3.11 Å, and one Ca atom has moved 0.9 Å away from it.", "No run was made at a negative charge, since the search stops where PBEsol shows no level of the defect's own for more electrons, so such a state isn't ruled out."], "on_the_method": {"known_error": "This sort of defect wasn't checked systematically, but donors' levels deeper than 0.1 eV were 0.3 eV from measured ones on average, and anion vacancies' 0.5 eV."}}, "run_times": {"this_property": ["Our DFT code, r²SCAN single point, 2 runs (10 atoms): 10 s (48 k-points) and 23 s (162 k-points) on 4 vCPUs (AMD EPYC).", "Our DFT code, r²SCAN single point with band energies, 4 runs (10 atoms, 48 k-points): from 9 s (bands at 7 k-points) to 32 s (bands at 67 k-points) on 4 vCPUs (AMD EPYC), summing to 66 s.", "Our DFT code, HSE06 single point with band energies (10 atoms, 48 k-points, bands at 2 k-points): 75 s on 16 vCPUs (AMD EPYC).", "Our DFT code, r²SCAN single point with band energies (10 atoms, 80 k-points, bands at 4 k-points): 14 s on 4 vCPUs (AMD EPYC).", "Our DFT code, r²SCAN DFPT Γ-point phonons, permittivity and Born charges with their ground state (10 atoms, 60 k-points, further k-points of its own for the field's response): 41 s on 16 vCPUs (AMD EPYC).", "pydefect, finite-size charge corrections, 8 runs: 2 to 3 s each on 4 vCPUs, summing to 17 s.", "Its runs, timed or not, include those on the perfect crystal, and the semilocal search for the defect's structures."]}}